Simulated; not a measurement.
{"formula": "RaYAgSe3", "space_group": "Cmcm", "property": "relaxed structure and formation energy", "method": {"name": "r²SCAN+rVV10", "program": "dft", "known_error": "On compounds with a large volume per atom in our tests, it missed measured formation enthalpies by 0.06 eV per atom and volumes by 1.7% on average."}, "notes": ["A learned potential took the relaxation's first steps, and DFT finished it. No distortion of lower symmetry was looked for, except any that an order of spins or orbitals brings, so the crystal may be unstable against one.", "The values with spin–orbit coupling rest on a further run, with no atom moved. All the others leave it out.", "The hull is built from a list of measured and predicted phases of these elements, in the same method. Most of those were relaxed by a learned potential and then loosely by DFT, which in a few left the potential's cell as it was.", "In our tests the cohesive energies of 22 transition metals missed by 0.4 eV per atom on average, and a compound carries its elements' errors in proportion.", "A label such as Se1 counts that element's sites, in the structure's order.", "Our list of phases has no other structure of this formula, so none was compared.", "Nearly all the compounds of Ra from which the hull is built are copies of like elements' compounds, so a missing competing phase is likelier than usual.", "Radium has no stable isotope, so this crystal is radioactive.", "r²SCAN+rVV10 puts Cu's and Ag's filled d levels too high, so such a compound's gap is typically 0.6 to 1.1 eV too narrow, and can close."], "values": {"formation_energy_eV_per_atom": -1.785, "energy_above_hull_meV_per_atom": 0, "cohesive_energy_eV_per_atom": 4.67, "band_gap_eV": 1.67, "gap_is_direct": false, "least_direct_gap_eV": 1.96, "density_g_per_cm3": 6.62, "volume_Å3_per_atom": 27.59, "magnetic_order": "none", "formation_energy_with_spin_orbit_eV_per_atom": -1.783, "band_gap_with_spin_orbit_eV": 1.58, "least_direct_gap_with_spin_orbit_eV": 1.89, "dimensions_of_bonding": 3, "is_polar": false, "nearest_neighbours_Å": {"Ag–Se": 2.61, "Y–Se": 2.89, "Ra–Se": 3.31}, "neighbours": {"Ag": "4 Se (2 at 2.61 and 2 at 2.64 Å) [AgSe₄ tetrahedron]", "Ra": "8 Se (2 at 3.31, 4 at 3.49 and 2 at 3.59 Å)", "Y": "6 Se (2 at 2.89 and 4 at 2.93 Å) [YSe₆ octahedron, angles 85 to 95°]", "Se1": "2 Ag at 2.64 Å, 2 Y at 2.89 Å and 2 Ra at 3.31 Å", "Se2": "1 Ag at 2.61 Å, 2 Y at 2.93 Å and 3 Ra (2 at 3.49 and 1 at 3.59 Å)"}, "shortest_distances_of_other_pairs_Å": {"Ag–Y": 3.47, "Ag–Ra": 3.79}, "lowest_mixture_of_other_formulas": [{"formula": "RaY2Se4", "space_group": "Pnma", "share_of_atoms": 0.583, "formation_energy_eV_per_atom": -2.287, "structure_is_by_analogy": true}, {"formula": "RaAg2Se2", "space_group": "Pnma", "share_of_atoms": 0.417, "formation_energy_eV_per_atom": -1.012, "structure_is_by_analogy": true}], "energy_above_that_mixture_meV_per_atom": -29}, "structure": {"cell": {"a": 4.289, "b": 14.378, "c": 10.739}, "sites": [["Ag", "4c", 0, 0.4664, 0.25], ["Ra", "4c", 0, 0.749, 0.25], ["Y", "4a", 0, 0, 0], ["Se", "4c", 0, 0.0736, 0.25], ["Se", "8f", 0, 0.3659, 0.0471]], "relaxed_in": "r²SCAN+rVV10", "before_relaxation": {"source": "a guess, made by putting other elements into another crystal's structure, with its cell estimated from like compounds, by learned potentials and a fit to DFT's volumes", "space_group": "Cmcm", "cell": {"a": 4.344, "b": 14.472, "c": 10.855}, "sites": [["Ag", "4c", 0, 0.4653, 0.25], ["Ra", "4c", 0, 0.7479, 0.25], ["Y", "4a", 0, 0, 0], ["Se", "4c", 0, 0.0694, 0.25], ["Se", "8f", 0, 0.3676, 0.0454]]}}, "notes_on_the_results": {"notes": ["Through its 4 Se, Ag shares edges with 3 Ra and 4 Y, and corners with 2 Ag (Ag–Se–Ag 109°) and 4 Ra. Through its 8 Se, Ra shares faces with 2 Ra, edges with 3 Ag, 4 Ra and 6 Y, and corners with 4 Ag and 4 Y. Through its 6 Se, Y shares edges with 4 Ag, 6 Ra and 2 Y, and corners with 4 Ra and 2 Y (Y–Se–Y 137°).", "The formation energy is relative to fcc Ag, bcc Ra, hcp Y (ferromagnetic in r²SCAN+rVV10, unlike the real metal; the moments lower that metal by about 40 meV per Y atom) and trigonal Se.", "The relaxed crystal is itself among the listed phases, one built by analogy with a form of BaYAgSe₃.", "No moments survive from a start with parallel spins.", "The band gap is indirect, from Γ to the zone-boundary point k = (0, 1, 0). The least direct gap lies at the zone-boundary point k = (0, 1, 0). Here k is in the reciprocal axes of the conventional cell."]}, "run_times": {"relaxation_and_ground_state": ["The learned potential PET-MAD, first guess at the structure, which DFT may not use (12 atoms): 13 s on 4 vCPUs (AMD EPYC).", "r²SCAN+rVV10 single point, 3 runs (12 atoms): from 32 s (24 k-points) to 1.7 min (48 k-points, spin-polarised) on 4 vCPUs (Intel Xeon), summing to 2.9 min.", "r²SCAN+rVV10 relaxation (12 atoms, 48 k-points, 6 steps): 70 s on 16 vCPUs (Intel Xeon).", "r²SCAN+rVV10 single point with band energies (12 atoms, 48 k-points, bands at 53 k-points): 16 s on 16 vCPUs (Intel Xeon).", "r²SCAN+rVV10 single point with band energies (12 atoms, 48 k-points, bands at 8 k-points): 43 s on 4 vCPUs (Intel Xeon).", "r²SCAN+rVV10+SOC single point with band energies (12 atoms, 24 k-points, bands at 9 k-points): 69 s on 16 vCPUs (Intel Xeon).", "Together these used 57 vCPU-minutes."]}}